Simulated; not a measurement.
{"formula": "C4H8Cl2O2Sn", "space_group": "P2_1/c", "property": "band gap under pressure", "method": {"name": "r²SCAN+rVV10, from cells of slightly less and more volume with the shape and atoms relaxed, at 0 K", "program": "dft", "known_error": "In our tests of r²SCAN on nine mostly stiff crystals without moments, the gap's dE/d ln V was on average 1.0 eV from the measured one and its dE/dP 7 meV per GPa, though a soft crystal's error per GPa can be many times that."}, "notes": ["Its molecules, chains or layers are only weakly bound to one another, so the modulus, and any slope per GPa, is rough.", "The slopes leave out spin–orbit coupling, which can change them.", "The remaining notes are on the crystal's structure and ground state.", "The gap in r²SCAN+rVV10 is typically 20 to 30% too narrow, by our tests."], "caution": "Some of these results are doubtful; see the notes after them.", "values": {"gap_slope_with_pressure_meV_per_GPa": 56.4, "gap_slope_with_log_volume_eV": -0.68, "least_direct_gap_slope_with_log_volume_eV": -0.68, "hydrostatic_bulk_modulus_GPa": 12.1}, "structure": {"cell": {"a": 6.723, "b": 9.917, "c": 12.293, "beta": 99.27}, "sites": [["Sn", "4e", 0.0716, 0.164, 0.2683], ["H", "4e", 0.0282, -0.0025, 0.0976], ["H", "4e", 0.0482, 0.6298, 0.0383], ["H", "4e", 0.1182, 0.1551, 0.0557], ["H", "4e", 0.2128, 0.7491, 0.117], ["H", "4e", 0.2426, 0.5731, 0.1456], ["H", "4e", 0.2886, 0.0409, 0.1354], ["H", "4e", 0.4682, 0.6594, 0.9977], ["H", "4e", 0.4545, 0.1742, 0.6331], ["C", "4e", 0.1349, 0.079, 0.1203], ["C", "4e", 0.1347, 0.6532, 0.1189], ["C", "4e", 0.2493, 0.599, 0.8599], ["C", "4e", 0.4199, 0.6884, 0.912], ["O", "4e", 0.0833, 0.6426, 0.8113], ["O", "4e", 0.2902, 0.0256, 0.3689], ["Cl", "4e", 0.3273, 0.1731, 0.8302], ["Cl", "4e", 0.3568, 0.6378, 0.407]], "relaxed_in": "r²SCAN+rVV10", "starting_structure": "a measured one from the Crystallography Open Database"}, "ground_state": {"method": "r²SCAN+rVV10", "program": "dft", "energy_above_hull_meV_per_atom": 179, "band_gap_eV": 5.32, "band_gap_with_spin_orbit_eV": 5.32, "magnetic_order": "none"}, "notes_on_the_results": {"notes": ["With 2% less and more volume (steps of 0.02 in ln V), and the shape and atoms relaxed, the pressure changes by +0.26 and −0.22 GPa, which is a bulk modulus of 12.1 GPa. Each 1% of volume changes a by 0.55%, b by 0.25% and c by 0.22%, and the angles too.", "The r²SCAN+rVV10 gap changes by +14 meV when squeezed and by −14 meV when stretched, so dE/d ln V is −0.68 eV and dE/dP is 56.4 meV per GPa.", "The gap stays direct, so the least direct gap has nearly the same slope.", "A slope of under 1 eV in the volume is within the method's error, so even its sign is unsure.", "The remaining notes are on the crystal's structure and ground state.", "Its volume ends 7% smaller than in the measured structure from which it began. The calculation leaves out thermal and zero-point expansion."]}, "run_times": {"this_property": ["r²SCAN+rVV10 relaxation in a fixed cell, 9 runs (68 atoms, 60 k-points): from 40 s (2 steps) to 4.8 min (10 steps) on 16 vCPUs (AMD EPYC), summing to 14 min.", "r²SCAN+rVV10 single point with band energies, 3 runs (68 atoms, bands at 21 k-points): from 20 s (16 k-points) to 32 s (12 k-points) on 16 vCPUs (AMD EPYC), summing to 75 s.", "Together these used 4.2 vCPU-hours."]}}